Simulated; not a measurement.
{"formula": "SrBi7Ti6O24", "space_group": "P1", "property": "refractive index and optical absorption", "method": {"name": "r²SCAN by independent particles, moved to HSE06's gap, without excitons, local fields, phonons or spin–orbit coupling", "program": "dft", "known_error": "We have no test on magnets, and in our tests on 54 other crystals with direct gaps over 1.2 eV, it missed the refractive index measured below the gap by 3% on average."}, "notes": ["The onsets share the error of HSE06's gap. We have no test on such magnets, and in our tests on 44 magnetic insulators of 3d metals HSE06 missed the measured gap by 0.7 eV on average.", "Coordinates of k are in the reciprocal axes of the conventional cell.", "The remaining notes are on the crystal's structure and ground state.", "r²SCAN can choose the wrong magnetic order, or give one to a crystal that really has none."], "caution": "Some of these results are doubtful; see the notes after them.", "structure": {"cell": {"a": 5.39, "b": 5.405, "c": 17.007, "alpha": 81.05, "beta": 89.74, "gamma": 89.83}, "sites": [["Sr", "1a", -0.001, -0.0035, 0.0032], ["Bi", "1a", 0.0168, 0.9006, 0.3026], ["Bi", "1a", 0.4796, 0.3955, 0.3038], ["Bi", "1a", 0.4875, 0.6748, 0.7391], ["Bi", "1a", 0.5196, 0.5077, 0.0253], ["Bi", "1a", 0.5152, 0.8249, 0.4554], ["Bi", "1a", 0.9727, 0.3275, 0.4565], ["Bi", "1a", 0.9943, 0.1473, 0.749], ["Ti", "1a", 0.0027, 0.4221, 0.1369], ["Ti", "1a", 0.4814, 0.1836, 0.6199], ["Ti", "1a", 0.4864, 0.0587, 0.8759], ["Ti", "1a", 0.4872, 0.9343, 0.1377], ["Ti", "1a", 0.9973, 0.5543, 0.8775], ["Ti", "1a", 0.9922, 0.674, 0.6191], ["O", "1a", 0.0306, 0.3614, 0.2409], ["O", "1a", 0.0749, 0.565, 0.7516], ["O", "1a", 0.182, 0.3613, 0.621], ["O", "1a", 0.1826, 0.84, 0.8743], ["O", "1a", 0.2376, 0.5929, 0.3784], ["O", "1a", 0.2425, 0.6866, 0.1062], ["O", "1a", 0.2532, 0.0932, 0.3781], ["O", "1a", 0.2424, 0.19, 0.1044], ["O", "1a", 0.275, 0.321, 0.8866], ["O", "1a", 0.2849, 0.8639, 0.6246], ["O", "1a", 0.4186, 0.0794, 0.7506], ["O", "1a", 0.455, 0.8798, 0.2415], ["O", "1a", 0.5316, 0.9429, 0.9823], ["O", "1a", 0.5612, 0.2271, 0.517], ["O", "1a", 0.6987, 0.758, 0.844], ["O", "1a", 0.7302, 0.6727, 0.1168], ["O", "1a", 0.7006, 0.4275, 0.6582], ["O", "1a", 0.7358, 0.5893, 0.3782], ["O", "1a", 0.7517, 0.0905, 0.378], ["O", "1a", 0.7609, 0.9142, 0.6555], ["O", "1a", 0.7382, 0.1868, 0.1136], ["O", "1a", 0.7802, 0.2537, 0.8572], ["O", "1a", 0.9266, 0.7213, 0.5154], ["O", "1a", 0.9325, 0.5067, 0.9848]], "relaxed_in": "r²SCAN", "starting_structure": "a guess, made by putting other elements into another crystal's structure, and relaxing or resizing it with learned potentials"}, "values": {"refractive_index_at_long_wavelengths": 2.49, "electronic_permittivity": 6.22, "refractive_index_at_589_nm": 2.64, "refractive_index_at_589_nm_by_polarisation": {"at 35° from b": 2.52, "at 44° from a": 2.64, "at 46° from a": 2.74}, "birefringence_at_long_wavelengths": 0.13, "birefringence_at_589_nm": 0.215, "abbe_number": null, "onset_of_direct_absorption_at_1_per_μm_eV": 1.29, "onset_above_band_gap_eV": 0.48, "onset_of_direct_absorption_at_10_per_μm_eV": 4.28, "direct_absorption_at_589_nm_per_μm": 4.3, "efficiency_of_an_ideal_solar_cell_0.5_μm_thick_by_direct_absorption_percent": 16.6}, "ground_state": {"method": "r²SCAN", "program": "dft", "energy_above_hull_meV_per_atom": 18, "magnetic_order": "ferromagnetic", "kind_of_order_is_decided_in_this_method": false}, "notes_on_the_results": {"notes": ["Every transition is moved up by 0.75 eV, which makes the least direct gap 1.17 eV, as in HSE06. The band gap in HSE06 is 0.81 eV, and without a phonon or the flip of a spin nothing is absorbed between the two.", "The transition across r²SCAN's least direct gap, at the zone-boundary point k = (0, 0, 0.5), is forbidden or nearly so: its Kane energy 2|p|²/m is under 0.01 eV. No transition at that point up to 3.0 eV higher has a mean Kane energy of 1 eV.", "The polarisations' onsets lie close together: their spread, from where one reaches 1 per μm to where all do, is 0.04 eV.", "Up to 8 eV, the mean ε₂, smoothed by 0.1 eV, has peaks of 1.4 at 1.4 eV and 1.5 at 2.4 eV.", "Light of 589 nm lies above the direct gap, so the index there is the real part of a complex one, which we haven't tested and which can change fast with the wavelength. The mean index doesn't rise from 656 nm to 486, where it is 2.58 and 2.42, so it has no Abbe number.", "Sunlight (AM1.5G) offers 53.8 mA/cm² above the band gap of 0.81 eV, of which a film 500 nm thick on a mirror, with no reflection at its front, absorbs 34.9 by direct transitions. With only the radiative loss of a perfect absorber with that gap, a film's efficiency would be 16.6%. That is as uncertain as the absorption near the edge.", "The shift exceeds the gap that it corrects, so the strength of the absorption near the edge is uncertain. Where that absorption is strong, the index is uncertain too, even at long wavelengths. In a magnet one shift for all transitions is crude, and those within an ion's own shell, which colour many such crystals, are missing. If p, d or f levels of Bi form a band edge, spin–orbit coupling mixes them, which can brighten a weak or forbidden transition, though not one that parity forbids.", "The remaining notes are on the crystal's structure and ground state.", "The magnetic order is undecided, since the lowest states are too close to rank with confidence.", "The gap depends on the order: in r²SCAN and on the same k-points, another state, with opposed spins and no net moment, has a gap that is 0.22 eV wider.", "The ground state's band edges weren't searched for again with spin–orbit coupling, so its gap with that may be too wide.", "In r²SCAN, a gap as narrow as this crystal's is often half the real one, or less."]}, "run_times": {"this_property": ["HSE06 single point with band energies (38 atoms, 16 k-points, bands at 6 k-points, spin-polarised): 2.0 min on 32 vCPUs (AMD EPYC).", "PBEsol+U single point (38 atoms, 9 k-points, spin-polarised): 47 s on 4 vCPUs (AMD EPYC).", "HSE06 single point (38 atoms, 16 k-points, spin-polarised): 2.7 min on 16 vCPUs (AMD EPYC).", "r²SCAN single point with independent-particle optics (38 atoms, 96 k-points, 309 bands, k·p interpolation between the k-points, spin-polarised): 7.3 min on 16 vCPUs (AMD EPYC).", "r²SCAN single point with independent-particle optics (38 atoms, 96 k-points, 1 k-point for the optics, 79 empty bands, spin-polarised): 5.4 min on 16 vCPUs (AMD EPYC).", "Together these used 5.2 vCPU-hours."]}}